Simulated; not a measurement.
{"material": "amorphous SiO₂/largely crystalline HfO₂ with an oxide layer of 50% Pr and 50% Zr", "family": "dipole layers between amorphous silica and largely crystalline hafnia", "design": {"dopant": "Zr", "codopant": "Pr", "share": 50}, "added_cations_1e14_per_cm2": {"Pr": 3.63, "Zr": 3.63}, "method": "Learned potentials made this structure. NEP89 quenched the two films, and PET-MAD relaxed them, and then, with every mass set to 25 u, melted the middle of the stack at 5000 K, held it at 3200 K for 4.5 ps, cooled it to 1400 K in 9 ps and then to 100 K, and relaxed it. r²SCAN in our DFT code at 500 eV (PAW, Γ point, dipole correction) then relaxed it for up to 12 steps, towards 0.12 eV/Å. Atoms tagged 0 stayed where the potentials put them, and those tagged 2 moved as one body. The undoped stacks' and crystalline oxides' values were calculated beforehand in our DFT code, with the same PAW files. A threshold shift is the vacuum step of a blank, which is the same stack with a layer of HfO₂, less this stack's. The learned potential is poor for open 4f shells, so it melted La in place of Pr, and only the DFT relaxation tells the two apart. There Pr is trivalent, with its 4f electrons held in the core, so their levels are left out of the gap.", "check_against_measurements": "This method missed its check: for six elements, differences between mean shifts were 0.32 V off, where 0.25 was allowed and predicting no change gives 0.44. That supports a large change's direction, and not its size. The other quantities are unchecked. No measured shift was compared for Pr. No measured shift was compared for Zr.", "limits": "There is no silicon channel, gate metal or fixed charge, and the layer was put at the interface by hand. The potentials have no explicit long-range electrostatics. PET-MAD's energies favour large dipoles more than r²SCAN's do, so it probably exaggerates differences between layers. The slab's free faces can set its gap. The melt's height is fixed by an assumed volume for each oxide, which the added thickness mostly repeats.", "note": "This is one small glass. Its step scatters from glass to glass by 0.6 to 1.2 V, depending on the layer, so only the mean of many is a prediction. A state's shares are as our DFT code divides it among the atoms, and another division would give other shares.", "caution": "Some of these results are doubtful; see the notes after them.", "zero_of_the_shifts": "The blank only adds HfO₂ to HfO₂, which should shift nothing, yet its vacuum step lies 0.26 ± 0.05 V from that of the stack with no layer, for an unknown cause. So the zero of these shifts is unsure by about that much, and those from the blank were mostly more negative than the measured ones.", "threshold_shift_of_all_cells_V": {"mean": -0.477, "standard_error": 0.066, "cells": 127, "mean_from_the_stack_with_no_layer": -0.214}, "r2SCAN": {"vacuum_step_hafnia_less_silica_eV": -0.914, "slab_gap_eV": 4.342, "highest_filled_state_shares": {"O": 0.95, "Si": 0.0, "Hf": 0.02, "Pr": 0.02, "Zr": 0.01}, "lowest_empty_state_shares": {"O": 0.38, "Si": 0.0, "Hf": 0.23, "Pr": 0.01, "Zr": 0.38}, "threshold_shift_V": -0.587, "largest_force_left_eV_per_angstrom": 0.051, "dopants": {"Pr": {"effective_coordination_number": 5.23, "oxygen_bond_angstrom": 2.38, "share_of_its_oxygens_on_Si": 0.45, "share_of_its_oxygens_on_Hf": 0.6}, "Zr": {"effective_coordination_number": 6.03, "oxygen_bond_angstrom": 2.119, "share_of_its_oxygens_on_Si": 0.2, "share_of_its_oxygens_on_Hf": 0.75}}, "Si_O_Si_bridges": 42, "oxygens_on_one_Si": 12, "O_O_bonds": 0}, "structure_from_the_learned_potentials": {"cell_angstrom": [10.5, 10.5, 29.0], "elements": "O Si O O O O Si O O O Si O O O Si O O Si O Si O Si O O O Si O Si Si O Si Si O O O O Si O O O O O Si O O O O O Si Si Si Si O O O O O O O O Si O O Si Si Si O O Si O Si O O Hf O Hf Hf Hf Hf O Hf O Hf Hf O O Hf O Hf O Hf O Hf O O Hf O O O Hf O Hf O O O O O O O O O O Hf O O O O O O O O O O O Hf Hf Hf O Hf O O Hf O O O O Hf O Hf O Hf O O O Pr O O Pr O O O Pr O O O Zr O Zr O O Pr O O Zr Zr O", "tags": "0101000010011010010001010111010000100011110111101101010110111110100100111122112212211212121122221111122122211221212221111222122111121211122221211111111111111111111111", "positions_angstrom": [[2.121, 7.28, 5.11], [6.284, 9.32, 9.674], [10.264, 1.556, 7.846], [4.475, 1.453, 14.25], [2.691, 8.242, 7.6], [8.355, 8.876, 6.665], [4.831, 10.38, 5.994], [0.05, 10.174, 5.885], [5.735, 1.862, 11.933], [6.27, 8.581, 8.233], [0.687, 0.964, 6.622], [2.208, 9.063, 11.171], [1.649, 2.576, 9.661], [10.127, 7.461, 5.482], [0.998, 7.971, 11.163], [0.096, 8.623, 7.897], [5.405, 4.219, 6.26], [5.355, 4.522, 9.792], [1.073, 3.748, 7.45], [0.381, 2.865, 8.605], [3.674, 9.359, 5.416], [9.243, 3.258, 11.23], [3.021, 3.514, 5.587], [7.404, 8.603, 10.621], [0.8, 4.905, 5.127], [4.308, 1.516, 12.657], [0.862, 1.788, 15.474], [2.36, 8.505, 16.491], [0.868, 6.426, 5.694], [6.232, 3.125, 9.62], [1.425, 3.586, 5.875], [3.498, 0.993, 8.217], [4.831, 1.484, 5.52], [4.603, 10.494, 7.587], [6.466, 0.435, 9.783], [6.742, 6.724, 6.503], [9.913, 8.779, 6.435], [4.023, 2.496, 7.819], [3.384, 0.548, 9.762], [1.758, 4.591, 11.416], [2.626, 0.158, 18.423], [8.467, 4.579, 11.808], [6.857, 8.356, 6.747], [3.842, 4.005, 10.046], [3.734, 9.373, 16.353], [9.808, 3.496, 9.68], [5.903, 5.408, 10.98], [1.055, 6.288, 7.313], [8.339, 5.597, 13.071], [2.091, 5.621, 12.626], [1.317, 7.613, 8.203], [8.551, 8.612, 11.828], [0.813, 2.128, 5.472], [10.064, 8.723, 11.232], [2.126, 0.716, 7.364], [4.506, 6.246, 15.932], [3.1, 2.401, 12.011], [6.137, 9.443, 5.751], [8.175, 2.037, 11.051], [1.266, 7.216, 9.751], [3.561, 9.854, 10.842], [10.287, 2.888, 12.425], [6.936, 5.666, 13.915], [5.452, 5.758, 6.874], [6.645, 1.877, 10.573], [3.242, 7.932, 6.082], [4.287, 6.706, 6.267], [4.819, 8.894, 10.366], [4.372, 2.923, 6.276], [5.309, 5.519, 8.48], [2.576, 3.355, 10.77], [8.12, 9.715, 12.894], [4.386, 10.431, 20.264], [9.478, 1.44, 19.959], [2.578, 3.448, 21.868], [4.328, 4.862, 22.354], [6.412, 6.6, 15.73], [7.72, 9.125, 18.013], [4.328, 10.109, 22.368], [6.082, 5.974, 22.074], [6.037, 6.694, 19.814], [9.577, 3.444, 21.872], [0.828, 4.859, 22.354], [2.575, 6.548, 19.814], [0.726, 2.472, 19.947], [2.578, 0.722, 22.072], [9.513, 6.796, 19.922], [4.327, 8.735, 23.84], [0.804, 9.337, 18.69], [7.824, 3.486, 23.827], [4.356, 9.276, 18.567], [5.97, 8.16, 14.424], [9.579, 2.193, 23.456], [2.577, 8.696, 21.884], [4.324, 3.49, 23.825], [0.829, 10.107, 22.368], [2.504, 2.756, 18.299], [0.863, 7.694, 20.015], [0.858, 10.496, 20.336], [4.364, 3.902, 18.481], [0.965, 5.159, 20.23], [7.83, 4.86, 22.358], [0.828, 6.294, 23.885], [7.842, 0.015, 20.188], [4.329, 1.051, 23.884], [6.075, 3.449, 21.87], [6.076, 8.697, 21.884], [3.87, 3.621, 16.419], [9.555, 5.308, 14.115], [0.829, 1.05, 23.886], [0.831, 3.488, 23.825], [1.067, 9.503, 16.572], [2.578, 7.441, 23.464], [4.374, 2.416, 19.923], [7.834, 6.293, 23.888], [9.578, 0.716, 22.077], [6.08, 0.722, 22.074], [9.812, 0.273, 18.329], [6.002, 0.025, 18.203], [5.933, 8.007, 18.06], [9.668, 8.158, 18.244], [9.579, 5.972, 22.07], [9.576, 8.693, 21.883], [4.328, 6.295, 23.884], [6.161, 1.365, 19.74], [7.827, 10.107, 22.37], [6.078, 2.198, 23.455], [3.557, 6.204, 12.747], [2.552, 1.469, 19.954], [9.514, 2.822, 17.952], [2.608, 5.363, 18.126], [2.579, 2.198, 23.454], [4.267, 7.715, 19.939], [2.577, 5.974, 22.069], [4.217, 5.173, 20.232], [2.517, 8.07, 18.133], [9.624, 1.366, 16.506], [7.828, 1.048, 23.89], [9.58, 7.44, 23.464], [0.828, 8.735, 23.84], [6.08, 7.443, 23.465], [5.909, 5.351, 18.35], [7.824, 8.734, 23.841], [8.095, 0.078, 16.386], [6.685, 10.236, 14.553], [7.76, 7.788, 19.742], [1.07, 6.896, 12.37], [5.516, 7.098, 12.315], [1.875, 7.172, 15.733], [6.114, 2.827, 18.144], [9.69, 5.462, 18.417], [3.028, 1.382, 16.202], [7.845, 2.551, 19.887], [1.832, 4.756, 14.012], [4.044, 10.442, 12.259], [0.811, 4.008, 18.494], [7.8, 5.25, 16.58], [0.031, 3.432, 14.358], [7.862, 7.964, 16.336], [8.913, 2.608, 15.152], [9.828, 6.541, 16.27], [8.39, 7.113, 12.454], [7.799, 5.296, 20.188], [7.711, 4.193, 18.349], [2.813, 5.248, 15.863], [0.783, 4.474, 16.373]]}, "structure_after_r2SCAN": {"cell_angstrom": [10.5, 10.5, 29.0], "elements": "O Si O O O O Si O O O Si O O O Si O O Si O Si O Si O O O Si O Si Si O Si Si O O O O Si O O O O O Si O O O O O Si Si Si Si O O O O O O O O Si O O Si Si Si O O Si O Si O O Hf O Hf Hf Hf Hf O Hf O Hf Hf O O Hf O Hf O Hf O Hf O O Hf O O O Hf O Hf O O O O O O O O O O Hf O O O O O O O O O O O Hf Hf Hf O Hf O O Hf O O O O Hf O Hf O Hf O O O Pr O O Pr O O O Pr O O O Zr O Zr O O Pr O O Zr Zr O", "tags": "0101000010011010010001010111010000100011110111101101010110111110100100111122112212211212121122221111122122211221212221111222122111121211122221211111111111111111111111", "positions_angstrom": [[2.121, 7.28, 5.11], [6.251, 9.383, 9.625], [10.264, 1.556, 7.846], [4.619, 1.539, 14.132], [2.691, 8.242, 7.6], [8.355, 8.876, 6.665], [4.831, 10.38, 5.994], [0.05, 10.174, 5.885], [5.718, 1.951, 11.758], [6.27, 8.581, 8.233], [0.687, 0.964, 6.622], [2.164, 9.175, 11.156], [1.623, 2.572, 9.669], [10.127, 7.461, 5.482], [0.955, 8.086, 11.111], [0.096, 8.623, 7.897], [5.405, 4.219, 6.26], [5.385, 4.49, 9.753], [1.073, 3.748, 7.45], [0.381, 2.865, 8.605], [3.674, 9.359, 5.416], [9.236, 3.33, 11.108], [3.021, 3.514, 5.587], [7.347, 8.664, 10.578], [0.8, 4.905, 5.127], [4.344, 1.613, 12.555], [0.864, 1.957, 15.195], [2.383, 8.672, 16.097], [0.868, 6.426, 5.694], [6.303, 3.15, 9.449], [1.425, 3.586, 5.875], [3.498, 0.993, 8.217], [4.831, 1.484, 5.52], [4.603, 10.494, 7.587], [6.47, 0.483, 9.677], [6.742, 6.724, 6.503], [9.913, 8.779, 6.435], [4.023, 2.496, 7.819], [3.387, 0.608, 9.766], [1.8, 4.726, 11.201], [2.664, 0.343, 18.043], [8.46, 4.648, 11.667], [6.857, 8.356, 6.747], [3.894, 3.911, 9.99], [3.756, 9.552, 15.965], [9.781, 3.574, 9.568], [5.928, 5.309, 10.977], [1.055, 6.288, 7.313], [8.302, 5.68, 12.908], [2.09, 5.766, 12.412], [1.317, 7.613, 8.203], [8.528, 8.718, 11.745], [0.813, 2.128, 5.472], [10.031, 8.849, 11.122], [2.126, 0.716, 7.364], [4.469, 6.43, 15.695], [3.077, 2.486, 12.011], [6.137, 9.443, 5.751], [8.193, 2.081, 10.956], [1.289, 7.272, 9.751], [3.541, 9.911, 10.834], [10.35, 2.992, 12.228], [6.897, 5.746, 13.728], [5.452, 5.758, 6.874], [6.678, 1.93, 10.44], [3.242, 7.932, 6.082], [4.287, 6.706, 6.267], [4.792, 8.956, 10.33], [4.372, 2.923, 6.276], [5.309, 5.519, 8.48], [2.575, 3.395, 10.716], [8.119, 9.835, 12.793], [4.411, 10.618, 19.873], [9.499, 1.639, 19.574], [2.599, 3.655, 21.469], [4.349, 5.07, 21.955], [6.4, 6.74, 15.553], [7.731, 9.302, 17.69], [4.349, 10.317, 21.968], [6.103, 6.182, 21.674], [6.041, 6.848, 19.421], [9.598, 3.652, 21.473], [0.849, 5.067, 21.955], [2.596, 6.731, 19.43], [0.742, 2.663, 19.6], [2.599, 0.93, 21.672], [9.537, 6.997, 19.554], [4.348, 8.943, 23.44], [0.836, 9.522, 18.307], [7.845, 3.694, 23.427], [4.368, 9.449, 18.188], [5.92, 8.206, 14.19], [9.6, 2.401, 23.056], [2.598, 8.903, 21.485], [4.346, 3.698, 23.425], [0.85, 10.315, 21.968], [2.508, 2.934, 17.935], [0.897, 7.886, 19.628], [0.901, 10.679, 19.947], [4.396, 4.074, 18.086], [0.99, 5.354, 19.856], [7.851, 5.067, 21.958], [0.849, 6.501, 23.485], [7.864, 0.176, 19.755], [4.35, 1.258, 23.485], [6.096, 3.657, 21.471], [6.097, 8.905, 21.485], [3.883, 3.769, 16.066], [9.56, 5.462, 13.909], [0.85, 1.257, 23.486], [0.852, 3.696, 23.425], [1.105, 9.69, 16.188], [2.599, 7.648, 23.064], [4.393, 2.604, 19.534], [7.855, 6.501, 23.488], [9.599, 0.924, 21.677], [6.101, 0.93, 21.674], [9.89, 0.474, 17.96], [5.984, 0.202, 17.798], [5.948, 8.169, 17.67], [9.679, 8.37, 17.895], [9.6, 6.18, 21.67], [9.597, 8.901, 21.483], [4.349, 6.502, 23.484], [6.17, 1.542, 19.342], [7.848, 10.315, 21.97], [6.1, 2.405, 23.055], [3.517, 6.429, 12.507], [2.565, 1.662, 19.577], [9.517, 2.993, 17.626], [2.612, 5.531, 17.771], [2.6, 2.406, 23.054], [4.284, 7.9, 19.556], [2.598, 6.182, 21.669], [4.267, 5.368, 19.832], [2.54, 8.242, 17.738], [9.607, 1.52, 16.164], [7.85, 1.256, 23.49], [9.601, 7.648, 23.064], [0.849, 8.943, 23.44], [6.101, 7.65, 23.066], [5.931, 5.541, 17.911], [7.844, 8.942, 23.441], [8.09, 0.233, 16.098], [6.581, 10.312, 14.395], [7.76, 7.948, 19.382], [0.994, 6.988, 12.287], [5.562, 7.156, 12.13], [1.854, 7.339, 15.367], [6.147, 3.002, 17.772], [9.726, 5.666, 18.068], [2.992, 1.517, 15.911], [7.847, 2.717, 19.548], [1.873, 4.851, 13.754], [4.061, 10.522, 12.225], [0.818, 4.188, 18.139], [7.87, 5.403, 16.263], [0.054, 3.613, 14.138], [7.88, 8.129, 16.006], [8.904, 2.788, 14.858], [9.854, 6.744, 15.948], [8.37, 7.201, 12.303], [7.804, 5.472, 19.801], [7.752, 4.358, 17.984], [2.823, 5.415, 15.562], [0.767, 4.657, 16.06]]}, "notes_on_the_results": {"known_limit": "Where our DFT code holds a lanthanide's 4f shell in the core, it uses pslibrary's PAW files with an added f projector. That projector was set by agreement with VASP, so a repeat in VASP isn't wholly independent. "}, "run_times": ["melt and quench of 2 cells with the learned potential PET-MAD, 64 runs (166 atoms): 2,256 to 5,454 s each on 4 vCPUs (AMD EPYC, Intel Xeon).", "r²SCAN relaxation in our DFT code, 128 runs (166 atoms): 138 to 1,035 s each on 16 vCPUs (AMD EPYC, Intel Xeon).", "HSE06 single point in our DFT code, 4 runs (166 atoms): 427 to 1,024 s each on 16 vCPUs (AMD EPYC, Intel Xeon)."]}